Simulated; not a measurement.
{"formula": "Fr2TlCrF6", "space_group": "Fm-3m", "property": "band gap", "method": {"name": "HSE06, without phonons or spin–orbit coupling, but for the values that name the coupling", "program": "dft", "known_error": "In our tests on 44 magnetic insulators of 3d metals, HSE06 missed the measured gap, mostly an edge of absorption, by 0.7 eV on average, and was usually too wide."}, "notes": ["The least direct gap is taken within one spin.", "HSE06's band edges were sought on its k-mesh, at points where the ground state's bands lie at or near their edges, and where its own levels pointed to a narrower gap. So a place that symmetry doesn't fix is usually taken from those bands, and is only rough.", "Excitations within a partly filled d shell can absorb light far below this gap.", "That is with the moments along c, and is only an estimate, since a magnet's band edges may be other states in the two methods.", "Coordinates of k are in the reciprocal axes of the conventional cell.", "The remaining notes are on the crystal's structure and ground state.", "Nearly all the compounds of Fr from which the hull is built are copies of like elements' compounds, so a missing competing phase is likelier than usual.", "r²SCAN+U can choose the wrong magnetic order, or give one to a crystal that really has none."], "caution": "The crystal's structure or ground state is in some doubt; see the notes after the results.", "structure": {"cell": {"a": 9.256}, "sites": [["Fr", "8c", 0.25, 0.25, 0.25], ["Tl", "4a", 0, 0, 0], ["Cr", "4b", 0.5, 0.5, 0.5], ["F", "24e", 0.292, 0, 0]], "relaxed_in": "r²SCAN+U (U = 1 eV on Cr)", "starting_structure": "a guess, made by putting other elements into another crystal's structure, with its cell estimated from like compounds, by learned potentials and a fit to DFT's volumes"}, "values": {"band_gap_eV": 5.51, "gap_type": "indirect, but nearly direct", "valence_top_at": "Γ", "conduction_bottom_at": "near k = (0.46, 0.46, 0.04)", "least_direct_gap_eV": 5.54, "least_direct_gap_at": "near k = (0.46, 0.46, 0.04)", "band_gap_with_spin_orbit_eV": 5.31, "sizes_of_the_largest_moments_within_atomic_spheres_μB": {"Cr": 2.44}}, "ground_state": {"method": "r²SCAN+U", "program": "dft", "energy_above_hull_meV_per_atom": 0, "band_gap_eV": 3.9, "band_gap_with_spin_orbit_eV": 3.69, "magnetic_order": "ferromagnetic", "kind_of_order_is_decided_in_this_method": false}, "notes_on_the_results": {"notes": ["Both edges belong to the majority spin.", "The gap with spin–orbit coupling is HSE06's, less the 0.20 eV that the coupling takes from the gap in r²SCAN+U on this structure.", "The remaining notes are on the crystal's structure and ground state.", "The magnetic order is undecided, since the lowest states are too close to rank with confidence.", "The gap depends on the order: in r²SCAN+U and on the same k-points, another state, with opposed spins and no net moment, has a gap that is 0.15 eV wider."]}, "run_times": {"this_property": ["HSE06 single point with band energies (10 atoms, 3×3×3 k-mesh, bands at 5 k-points, spin-polarised): 18 s on 16 vCPUs (Intel Xeon)."]}}